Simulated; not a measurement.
{"formula": "Fe3PtP8", "space_group": "P2/m", "property": "orbital make-up of the electronic states", "method": {"name": "r²SCAN, with Löwdin's projections of the states", "program": "our DFT code", "known_error": "In our tests on 61 crystals, our DFT code and VASP agreed within 0.05 eV on a centre and 1 point on a share nine times in ten, but another choice of orbitals often changes a share by 10 to 60% of itself, and typically moves a centre by 0.1 eV, or by 0.3 for an early metal's d and 0.7 for a metal's p."}, "notes": ["Our DFT code projects the states on free atoms' orbitals, made orthogonal by Löwdin's method, and our own script averages over energy, so counts and shares are approximate.", "A shell's centre is the mean energy of the middle 80% of its filled states, over all its element's atoms, and its marks are the means around their 10% and 90% points. Its count includes its share of the bonds, so a formally empty shell has one too.", "Energies are from the Fermi level, and states are counted down to −12 eV, or −17 for P 3p. A shell may have gaps between its marks, so its centre is a mean and needn't be a level. Weight in a distant band can pull a mark far out, and the centre too.", "Densities of states are of both spins, and are converged to about 5%, except beside narrow peaks and in dips. Those at the Fermi level are averaged over about 0.1 eV, so beside a steep edge they take in its tail.", "The rest of the states lies in shells that aren't named, such as most elements' outer s, or in no orbital, as between the atoms. Most metals' empty p shells aren't projected on, so their neighbours' counts and shares take in part of that weight.", "These states are calculated without spin–orbit coupling, which would split Pt 5d.", "The remaining notes are on the crystal's structure and ground state.", "r²SCAN puts the magnetic metals Cr, Fe and Co too low in energy beside many of their compounds, so one that has been made can seem unstable, most of all where that element is among its competing phases.", "r²SCAN can give a metal moments that are too large, or that the real one lacks, and can choose the wrong order."], "caution": "The crystal's structure or ground state is in some doubt; see the notes after the results.", "structure": {"cell": {"a": 4.925, "b": 2.902, "c": 11.373, "beta": 90.12}, "sites": [["Fe", "1a", 0, 0, 0], ["Fe", "2n", 0.4956, 0.5, 0.7527], ["Pt", "1c", 0, 0, 0.5], ["P", "2m", 0.1755, 0, 0.6975], ["P", "2m", 0.1808, 0, 0.1816], ["P", "2n", 0.3252, 0.5, 0.9362], ["P", "2n", 0.3495, 0.5, 0.428]], "relaxed_in": "r²SCAN", "starting_structure": "a guess, made by putting other elements into a structure that a learned potential had relaxed, and scaling its cell"}, "values": {"filled_shells": {"Fe 3d": {"electrons_per_atom": 7.0, "centre_eV": -2.16, "lower_mark_eV": -4.7, "upper_mark_eV": -0.9}, "Pt 5d": {"electrons_per_atom": 8.6, "centre_eV": -5.03, "lower_mark_eV": -7.6, "upper_mark_eV": -2.4}, "P 3p": {"electrons_per_atom": 3.4, "centre_eV": -4.42, "lower_mark_eV": -9.2, "upper_mark_eV": -1.6}}, "states_at_the_fermi_level_per_eV_per_atom": 0.14, "mean_states_per_eV_per_atom_in_ranges_from_the_fermi_level": {"−1.5 to 0 eV": 0.61, "−0.3 to 0 eV": 0.16, "0 to 0.3 eV": 0.19, "0 to 1.5 eV": 0.25}, "shares_at_the_fermi_level_percent": {"P 3p": 44, "Fe 3d": 41, "Pt 5d": 8, "the rest": 7}, "states_at_the_fermi_level_per_eV_per_atom_of_its_element": {"Fe 3d": 0.22, "Pt 5d": 0.12, "P 3p": 0.091}}, "ground_state": {"method": "r²SCAN", "program": "our DFT code", "energy_above_hull_meV_per_atom": 91, "magnetic_order": "antiferromagnetic", "kind_of_order_is_decided_in_this_method": false}, "notes_on_the_results": {"notes": ["Within 1.5 eV of the Fermi level the density of states, per eV and atom and averaged over about 0.1 eV, is highest (1.12) at −1.45 eV. Within 1.5 eV of the Fermi level it is lowest (0.13) at +0.05 eV.", "The remaining notes are on the crystal's structure and ground state.", "The magnetic order is undecided, since the lowest states are too close to rank with confidence."]}, "run_times": {"this_property": ["Our DFT code, r²SCAN single point with density of states (12 atoms, 252 k-points, 1,794-point k-mesh for the density of states, spin-polarised): 2.0 min on 16 vCPUs (AMD EPYC)."]}}